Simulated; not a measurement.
{"formula": "Mn2Sb", "space_group": "P4/nmm", "property": "relaxed structure and ground state", "method": {"name": "PBE+U (U = 3.9 eV on Mn)", "program": "dft", "in_general": "The crystal is relaxed with density functional theory in a plane-wave PAW code, using PBE+U, with spin. That is PBE, a GGA functional, with Dudarev's U of 2.4 eV on V, 2.8 eV on Cr, 3.9 eV on Mn, 3.5 eV on Fe, 3.32 eV on Co, 6.2 eV on Ni, 4.38 eV on Mo and 6.2 eV on W. DFT starts from a learned potential's guess (PET-MAD or PET-OMat) where that lies near the starting structure, and from the starting structure too where the guess goes far. A few collinear magnetic orders are tried wherever a moment survives, and the relaxation keeps the starting symmetry unless such an order, or an order of the orbitals, lowers it. All this is at 0 K, for perfectly ordered crystals, without zero-point energy, spin–orbit coupling or long-range dispersion forces. Each U acts on the metal's d orbitals, made orthogonal to its neighbours' orbitals. The values are those that Wang et al. use (2021, Sci. Rep. 11, 15496), but we refitted V's, Cr's and Fe's to measured enthalpies, since theirs act on other orbitals and are too strong on these. With a U the d electrons can settle in several states, so the DFT code searches for the lowest within the cell. Where its orbitals have less symmetry than the crystal, the atoms are free to follow.", "caveats": ["The U was chosen for oxides and halides, and favours moments. In our tests of r²SCAN+U the alloy FeAl, which has no magnetic order, got 2.7 μB on Fe."]}, "notes": ["The U was chosen for oxides and halides, and favours moments. In our tests of r²SCAN+U the alloy FeAl, which has no magnetic order, got 2.7 μB on Fe."], "caution": "Some of these results are doubtful; see the notes after them.", "values": {"volume_Å3_per_atom": 22.13, "density_g_per_cm3": 5.79, "band_gap_eV": 0.0, "magnetic_order": "ferrimagnetic", "net_spin_moment_μB_per_formula_unit": 0.63, "largest_atomic_spin_moment_μB": 4.62}, "structure": {"origin_choice": 2, "cell": {"a": 4.443, "c": 6.728}, "sites": [["Mn", "2a", 0.75, 0.25, 0], ["Mn", "2c", 0.25, 0.25, 0.2975], ["Sb", "2c", 0.25, 0.25, 0.7218]], "relaxed_in": "PBE+U (U = 3.9 eV on Mn)", "starting_structure": "a measured one from the Crystallography Open Database", "before_relaxation": {"space_group": "P4/nmm", "origin_choice": 2, "cell": {"a": 4.078, "c": 6.557}, "sites": [["Mn", "2a", 0.75, 0.25, 0], ["Mn", "2c", 0.25, 0.25, 0.2897], ["Sb", "2c", 0.25, 0.25, 0.7207]]}}, "measured": ["Measured at an unlisted temperature: a = 4.078 Å and c = 6.557 Å (Zeitschrift für Kristallographie 171, 23, 1985; COD 9008320). The relaxed volume is 21.8% larger. In the measured cell, the relaxed fractional coordinates put every atom within 0.06 Å of its measured place."], "notes_on_the_results": {"notes": ["Relaxed Mn₂Sb: space group P4/nmm, 6 atoms in the primitive cell, 22.13 Å³ per atom, 5.79 g/cm³", "Neighbours: Mn1 has 4 Sb at 2.90 Å and 8 Mn (4 at 2.99 and 4 at 3.14 Å) [cuboctahedron]. Mn2 has 5 Sb (1 at 2.85 and 4 at 3.14 Å) and 4 Mn at 2.99 Å. Sb has 9 Mn (1 at 2.85, 4 at 2.90 and 4 at 3.14 Å).", "Formation energy: not given, since in PBE+U it is measured from an energy of Mn fitted to oxides and halides, which may not hold here. In our tests in r²SCAN+U such fitted energies put FeS₂, MoS₂, VN, WC and NiAl 0.3 to 0.6 eV per atom above their measured enthalpies.", "Energy above competing phases: not given, for the same reason.", "Magnetism: undecided, since the lowest states are too close to rank with confidence. One has opposed spins and no net moment, and the results here are for another, which is ferrimagnetic, with a net moment of 0.63 μB per formula unit (μ₀M = 0.110 T). Spins are opposed in all of the Mn1–Mn2 pairs at 2.99 Å and in none of the Mn1–Mn1 pairs at 3.14 Å. The moments within atomic spheres, whose radii are about 0.4 of each atom's shortest bond and so grow with it, are Mn1 −4.25, Mn2 4.62, Sb 0.05 μB.", "This is the lowest state found from 25 collinear starts. On one structure close to the final one, rougher runs with fewer k-points give the states these energies in meV per Mn, by the share of pairs that are opposed: this order (all of Mn1–Mn2 at 2.99 Å and none of Mn2–Mn2 at 4.16 Å), −121; all of Mn1–Mn2 at 2.99 Å and all of Mn2–Mn2 at 4.16 Å, −115; half of Mn1–Mn2 at 2.99 Å and all of Mn2–Mn2 at 4.16 Å, −51; parallel, 0. With each relaxed and with the full k-points, this state lies 66 meV per Mn below parallel spins. The list leaves out further states, from −47 up.", "Occupations of the d shells' natural orbitals, out of 1 for each spin, with U = 3.9 eV on Mn: Mn1, majority 0.99 × 2, 0.98 × 3 and minority 0.17 × 2, 0.13, 0.07, 0.04; Mn2, majority 0.99 × 5 and minority 0.08, 0.07 × 2, 0.06, 0.03.", "These electrons may settle in several states, and this is the lowest that a search found in this cell.", "Band gap (PBE+U): none, so it is a metal. The density of states at the Fermi level, averaged over about 0.1 eV, is 0.33 per eV per atom. Its spin polarisation is 7%, in favour of the minority spin."], "on_the_method": {"caveats": ["Formation energy: not given, since in PBE+U it is measured from an energy of Mn fitted to oxides and halides, which may not hold here. In our tests in r²SCAN+U such fitted energies put FeS₂, MoS₂, VN, WC and NiAl 0.3 to 0.6 eV per atom above their measured enthalpies."]}}, "run_times": {"this_calculation": ["PBE+U single point, 32 runs (spin-polarised): from 3 s (6 atoms, 36 k-points, light settings) to 55 s (12 atoms, 150 k-points, light settings) on 4 vCPUs (AMD EPYC), summing to 7.3 min.", "PBE+U single point (12 atoms, 384 k-points, spin-polarised): 34 s on 16 vCPUs (Intel Xeon).", "PBE+U search for the lowest filling of the orbitals, 2 runs (6 atoms, 32 k-points, spin-polarised, light settings): 2 to 13 s each on 4 vCPUs (AMD EPYC).", "PBE+U relaxation, 5 runs (6 atoms, spin-polarised): from 8 s (294 k-points, 2 steps) to 23 s (294 k-points, 8 steps) on 4 vCPUs (AMD EPYC), summing to 84 s.", "PBE+U relaxation, 4 runs (12 atoms, 144 k-points, spin-polarised): from 8 s (2 steps) to 54 s (8 steps) on 16 vCPUs, summing to 1.9 min.", "PBE+U single point, 3 runs (spin-polarised, light settings): from 6 s (6 atoms, 294 k-points) to 14 s (12 atoms, 144 k-points) on 4 vCPUs (AMD EPYC), summing to 29 s.", "PBE+U single point with band energies (6 atoms, 768 k-points, bands at 160 k-points, spin-polarised): 15 s on 4 vCPUs (AMD EPYC).", "Together these used 77 vCPU-minutes."]}}